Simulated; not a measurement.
{"material": "amorphous Hf₆₁Al₂₃Ti₁₆ oxide", "family": "amorphous high-κ oxides", "design": {"base": "Hf", "second": "Ti", "second_percent": 16, "third": "Al", "third_percent": 23, "fourth": null, "fourth_percent": 0, "nitrogen": 0}, "nominal_atomic_percent": {"Al": 7.97, "Hf": 21.14, "O": 65.34, "Ti": 5.55}, "method": "One cell of this glass, which learned potentials quenched from the melt and DFT then relaxed. One cell's values scatter about the glass's. Springs kept the hot anions from pairing. So fast a quench leaves more disorder than a real glass has, and the composition may really crystallise or unmix. VASP then calculated the cells in r²SCAN+rVV10 at one k-point, without spin. A cell counts as relaxed if no force is over 0.15 eV/Å. A learned potential proposes how the ions follow a strain or a field, and directions in which it slides are pinned. That can leave one cell's modulus a fifth too high. The moduli are Voigt's averages, an upper bound. Neighbours are counted within 1.32 times the cation's usual distance to its three nearest anions, and their means are over the cations. The mean bond length averages each kind of bond's median. The formation energy is from the elements' crystals and molecules, whose runs had their own cutoff and k-meshes, with no correction. The electrons' responses are plain r²SCAN's. The spectrum is of independent electrons on a finer mesh, with the empty bands raised by HSE06's shift. Tauc's line is fitted where α is 30,000 to 200,000 per cm, and no gap is given where it ends well below the cells' lowest transitions. The index is at 633 nm, from ε∞ in a finite field, with that spectrum's dispersion.", "check_against_measurements": {"summary": "Against measurements on dense films and bulk glasses of oxides and oxynitrides, this method's mean error, and its root-mean-square error in a change, were: density 1% low and 5% (45 cases); Young's modulus 18% low and 21% (29 cases); index 1% high and 3% (34 cases); dielectric constant κ 3% low and 37% (76 cases); Tauc gap 13% low and 23% (31 cases, and 1 with no value). Over amorphous materials of all sorts, they were 1% high and 2% for 50 bond lengths, and 1% high and 13% for 53 coordination numbers. No formation energy or thermal conductivity was compared.", "properties": {"density": {"bar": "met", "least_change_taken_as_resolved": "12%"}, "Young's modulus": {"bar": "missed, with an error in a change of 21% (23% among films), against a bar of 11% and 64% for predicting no change", "least_change_taken_as_resolved": "26%"}, "refractive index": {"bar": "missed, with an error in a change of 4.1% among films, against a bar of 3.5% and 19% for predicting no change", "least_change_taken_as_resolved": "7%"}, "dielectric constant κ": {"bar": "missed, with an error in a change of 37% (45% among films), against a bar of 15% and 90% for predicting no change", "least_change_taken_as_resolved": "57%"}, "Tauc gap": {"bar": "missed, with an error in a change of 23%, against a bar of 9% and 39% for predicting no change", "least_change_taken_as_resolved": "26%"}, "mean bond length": {"bar": "missed, with an error in a change of 2.7% among films, against a bar of 2% and 22% for predicting no change", "least_change_taken_as_resolved": "4%"}, "mean coordination number": {"bar": "missed, with an error in a change of 13% (15% among films), against a bar of 10% and 69% for predicting no change", "least_change_taken_as_resolved": "17%"}}}, "atoms_in_the_cell": {"Al": 8, "Hf": 21, "O": 64, "Ti": 5}, "density_g_per_cm3": 7.526, "youngs_modulus_gpa": 168.515, "mean_coordination": 6.0, "mean_bond_length_angstrom": 2.037, "formation_energy_ev_per_atom": -3.562, "static_dielectric_constant": 16.07, "refractive_index": 2.056, "tauc_gap_ev": 4.29, "bulk_modulus_gpa": 139.165, "shear_modulus_gpa": 64.904, "electronic_dielectric_constant": 4.098, "hse06_gap_between_levels_at_gamma_ev": 4.447, "failures": [], "structure_from_the_learned_potential": {"cubic_cell_side_angstrom": 10.515, "positions_angstrom": {"Al": [[6.09, 10.429, 6.641], [6.434, 5.902, 10.084], [5.539, 9.726, 9.855], [7.418, 1.616, 4.693], [0.626, 4.674, 4.66], [2.813, 4.76, 2.982], [3.756, 1.503, 2.58], [8.895, 3.857, 9.82]], "Hf": [[0.116, 5.27, 1.57], [2.89, 8.337, 6.908], [5.395, 7.039, 2.64], [0.873, 10.216, 1.676], [5.804, 6.048, 5.884], [8.403, 7.774, 1.021], [3.73, 4.758, 8.166], [0.433, 6.101, 9.059], [8.77, 0.667, 10.431], [0.691, 7.705, 3.795], [0.801, 10.154, 8.337], [3.535, 1.451, 8.4], [7.959, 8.362, 8.076], [10.283, 10.481, 5.25], [6.54, 10.39, 2.258], [1.633, 2.65, 0.325], [0.365, 3.013, 7.737], [5.648, 2.762, 10.367], [2.561, 7.985, 0.165], [3.654, 2.628, 5.305], [8.991, 5.647, 6.485]], "O": [[3.574, 0.751, 4.19], [5.727, 2.594, 4.868], [6.285, 9.68, 8.276], [4.723, 0.797, 9.865], [6.558, 0.06, 4.295], [5.578, 7.742, 4.619], [1.848, 3.973, 1.737], [3.773, 6.096, 2.298], [4.429, 8.486, 10.393], [1.455, 9.641, 10.292], [1.368, 5.868, 3.24], [0.908, 10.138, 3.71], [4.784, 5.67, 9.507], [9.498, 4.665, 8.26], [1.881, 7.637, 8.633], [9.651, 7.169, 7.757], [4.593, 9.396, 6.157], [9.425, 2.24, 9.126], [4.759, 1.303, 6.743], [8.935, 3.81, 1.17], [7.019, 9.658, 0.395], [0.34, 4.081, 10.161], [9.489, 6.262, 0.06], [7.584, 3.002, 3.47], [0.948, 9.156, 6.547], [6.71, 6.466, 1.277], [3.935, 3.21, 3.174], [10.425, 1.539, 1.126], [0.081, 6.294, 5.286], [0.16, 1.087, 6.922], [10.245, 3.895, 6.023], [8.121, 1.033, 1.919], [2.709, 8.273, 4.773], [7.071, 6.689, 7.273], [9.594, 9.458, 1.069], [5.763, 5.323, 3.89], [1.773, 8.407, 2.04], [10.243, 3.902, 3.298], [7.371, 7.41, 9.698], [4.032, 6.6, 6.949], [2.297, 4.075, 4.668], [1.512, 6.282, 0.304], [5.335, 1.453, 1.857], [3.362, 3.124, 9.858], [5.755, 4.018, 1.4], [9.493, 8.721, 4.574], [7.159, 1.659, 10.032], [9.16, 1.315, 4.369], [7.269, 4.356, 6.344], [2.523, 2.674, 6.999], [1.696, 4.838, 8.071], [4.761, 9.119, 2.626], [2.891, 10.074, 8.003], [5.199, 3.121, 8.372], [4.643, 4.265, 6.305], [2.431, 1.132, 1.55], [1.479, 1.517, 9.058], [7.275, 1.432, 6.511], [7.372, 8.468, 2.746], [7.87, 6.595, 4.938], [9.326, 9.805, 8.89], [9.785, 6.999, 2.444], [7.54, 9.265, 6.23], [7.17, 4.329, 9.724]], "Ti": [[9.157, 2.617, 2.512], [7.668, 8.333, 4.61], [4.137, 9.36, 4.385], [5.874, 3.682, 3.114], [6.211, 2.953, 6.774]]}}, "structure_relaxed_by_dft": {"cubic_cell_side_angstrom": 10.487, "positions_angstrom": {"Al": [[6.077, 10.407, 6.604], [6.404, 5.896, 10.061], [5.525, 9.692, 9.822], [7.394, 1.636, 4.674], [0.633, 4.662, 4.653], [2.815, 4.757, 2.968], [3.749, 1.51, 2.575], [8.863, 3.855, 9.791]], "Hf": [[0.107, 5.245, 1.573], [2.885, 8.303, 6.887], [5.378, 7.033, 2.62], [0.876, 10.193, 1.683], [5.787, 6.026, 5.858], [8.391, 7.749, 1.018], [3.704, 4.739, 8.134], [0.419, 6.093, 9.038], [8.744, 0.668, 10.396], [0.693, 7.684, 3.79], [0.818, 10.095, 8.332], [3.519, 1.439, 8.384], [7.942, 8.349, 8.051], [10.232, 10.434, 5.258], [6.519, 10.361, 2.253], [1.614, 2.639, 0.323], [0.365, 2.998, 7.715], [5.617, 2.766, 10.341], [2.569, 7.938, 0.195], [3.653, 2.621, 5.297], [8.967, 5.633, 6.462]], "O": [[3.57, 0.754, 4.177], [5.725, 2.583, 4.842], [6.265, 9.656, 8.24], [4.706, 0.785, 9.848], [6.532, 0.073, 4.287], [5.565, 7.73, 4.601], [1.847, 3.961, 1.734], [3.749, 6.105, 2.25], [4.446, 8.438, 10.385], [1.475, 9.608, 10.286], [1.368, 5.849, 3.241], [0.904, 10.11, 3.724], [4.756, 5.649, 9.486], [9.464, 4.652, 8.233], [1.867, 7.634, 8.627], [9.624, 7.159, 7.727], [4.581, 9.372, 6.137], [9.406, 2.231, 9.104], [4.751, 1.302, 6.721], [8.921, 3.791, 1.163], [7.004, 9.64, 0.391], [0.336, 4.068, 10.121], [9.442, 6.223, 0.048], [7.575, 3.025, 3.454], [0.944, 9.11, 6.524], [6.703, 6.449, 1.279], [3.925, 3.209, 3.168], [10.398, 1.529, 1.119], [0.077, 6.274, 5.276], [0.176, 1.066, 6.907], [10.216, 3.875, 6.004], [8.097, 1.036, 1.919], [2.708, 8.231, 4.761], [7.056, 6.684, 7.235], [9.568, 9.44, 1.074], [5.715, 5.32, 3.868], [1.77, 8.384, 2.051], [10.22, 3.887, 3.297], [7.344, 7.395, 9.666], [4.019, 6.571, 6.928], [2.305, 4.075, 4.666], [1.486, 6.264, 0.314], [5.329, 1.472, 1.852], [3.352, 3.103, 9.842], [5.71, 4.038, 1.389], [9.468, 8.672, 4.554], [7.134, 1.665, 10.013], [9.131, 1.309, 4.357], [7.243, 4.346, 6.312], [2.521, 2.682, 6.997], [1.677, 4.833, 8.047], [4.745, 9.111, 2.608], [2.898, 10.028, 7.984], [5.17, 3.111, 8.348], [4.642, 4.246, 6.287], [2.424, 1.133, 1.551], [1.476, 1.491, 9.042], [7.26, 1.435, 6.493], [7.349, 8.45, 2.735], [7.84, 6.553, 4.902], [9.311, 9.771, 8.873], [9.76, 6.977, 2.429], [7.558, 9.267, 6.205], [7.138, 4.324, 9.699]], "Ti": [[9.144, 2.595, 2.509], [7.647, 8.299, 4.594], [4.121, 9.334, 4.369], [5.866, 3.678, 3.093], [6.199, 2.947, 6.773]]}}, "run_times": ["melt and quench on the learned potential PET-MAD-S 1.6 (with VASP's single points, to correct its pressure), 6 runs (98 to 101 atoms): 9,953 to 17,351 s each on 4 vCPUs (AMD EPYC).", "r²SCAN+rVV10 relaxation in VASP, 6 runs (98 to 101 atoms): 328 to 1,413 s each on 16 vCPUs (AMD EPYC, Intel Xeon).", "r²SCAN response to a field in VASP, 4 runs (98 to 101 atoms): 847 to 1,923 s each on 16 vCPUs (AMD EPYC, Intel Xeon).", "r²SCAN+rVV10 force constants in VASP, 4 runs (98 to 101 atoms): 601 to 1,578 s each on 16 vCPUs (AMD EPYC).", "r²SCAN+rVV10 elastic constants in VASP, 6 runs (98 to 101 atoms): 719 to 2,538 s each on 16 vCPUs (AMD EPYC, Intel Xeon).", "HSE06 levels in VASP, 4 runs (98 to 101 atoms): 141 to 320 s each on 16 vCPUs (AMD EPYC, Intel Xeon).", "r²SCAN optical spectrum in VASP, 4 runs (98 to 101 atoms): 606 to 1,064 s each on 16 vCPUs (AMD EPYC, Intel Xeon)."]}